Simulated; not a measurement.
{"formula": "Cu2HgSiTe2Se2", "space_group": "Fmm2", "property": "Raman spectrum", "method": {"name": "harmonic modes at Γ, from force constants by displacements in r²SCAN+rVV10, and Born charges and Raman tensors by perturbation theory in r²SCAN, with Placzek's formula for a powder's areas at 532 nm and 300 K, off resonance", "program": "The DFT code, with our own scripts for the modes, their symmetries and their areas", "known_error": "In our tests on 40 insulators, half of 110 measured Raman lines were met within 1.4%, and nine in ten within 7%."}, "notes": ["Strongest means of largest area. Widths aren't calculated, and a narrow line may stand taller.", "Only a few kinds of bond are examined in naming a mode's motion, so it may also stretch others.", "Copper's filled 3d levels lie too high in r²SCAN, which often makes the gap far too narrow, so the electrons' response may be several times too large.", "Stability away from Γ wasn't calculated.", "The remaining notes are on the crystal's structure and ground state.", "r²SCAN+rVV10 puts Cu's and Ag's filled d levels too high, so such a compound's gap is typically 0.6 to 1.1 eV too narrow, and can close.", "With spin–orbit coupling a gap in r²SCAN+rVV10 is usually too narrow, so it needn't be nearer the real one than the gap without."], "caution": "Some of these results are doubtful; see the notes after them.", "values": {"lines_allowed_by_symmetry": 21, "strongest_line_cm-1": null, "strongest_line_percent_of_area": null, "strongest_line_efficiency_1e-9_per_cm_per_sr": null, "total_efficiency_1e-9_per_cm_per_sr": null, "lines": [{"frequency_cm-1": 23, "symmetry": "B1", "area_percent_of_strongest": null, "kinetic_energy_and_motion": "Hg 57%, Te 22%, Cu 15%"}, {"frequency_cm-1": 37, "symmetry": "B2", "area_percent_of_strongest": null, "kinetic_energy_and_motion": "Hg 34%, Cu 28%, Se 21%"}, {"frequency_cm-1": 50, "symmetry": "A1", "area_percent_of_strongest": null, "kinetic_energy_and_motion": "Hg 61%, Te 20%"}, {"frequency_cm-1": 64, "symmetry": "A2", "area_percent_of_strongest": null, "kinetic_energy_and_motion": "Cu 68%, Te 25%"}, {"frequency_cm-1": 88, "symmetry": "B2", "area_percent_of_strongest": null, "kinetic_energy_and_motion": "Te 55%, Cu 35%"}, {"frequency_cm-1": 89, "symmetry": "B1", "area_percent_of_strongest": null, "kinetic_energy_and_motion": "Se 46%, Cu 37%"}, {"frequency_cm-1": 114, "symmetry": "B1", "area_percent_of_strongest": null, "kinetic_energy_and_motion": "Se 52%, Cu 33%"}, {"frequency_cm-1": 132, "symmetry": "B2", "area_percent_of_strongest": null, "kinetic_energy_and_motion": "Te 42%, Hg 35%, Cu 22%"}, {"frequency_cm-1": 140, "symmetry": "A1", "area_percent_of_strongest": null, "kinetic_energy_and_motion": "Cu 74%, Te 17%"}, {"frequency_cm-1": 147, "symmetry": "A1", "area_percent_of_strongest": null, "kinetic_energy_and_motion": "Te 79%"}, {"frequency_cm-1": 153, "symmetry": "A2", "area_percent_of_strongest": null, "kinetic_energy_and_motion": "Te 59%, Se 33%"}, {"frequency_cm-1": 162, "symmetry": "A1", "area_percent_of_strongest": null, "kinetic_energy_and_motion": "Se 69%, Te 22%"}, {"frequency_cm-1": 167, "symmetry": "B2", "area_percent_of_strongest": null, "kinetic_energy_and_motion": "Cu 58%, Te 38%"}, {"frequency_cm-1": 169, "symmetry": "B1", "area_percent_of_strongest": null, "kinetic_energy_and_motion": "Se 53%, Cu 43%; stretches Cu–Se"}, {"frequency_cm-1": 181, "symmetry": "B1", "area_percent_of_strongest": null, "kinetic_energy_and_motion": "Cu 55%, Te 39%"}, {"frequency_cm-1": 186, "symmetry": "A1", "area_percent_of_strongest": null, "kinetic_energy_and_motion": "Se 73%, Te 24%"}, {"frequency_cm-1": 186, "symmetry": "A2", "area_percent_of_strongest": null, "kinetic_energy_and_motion": "Se 60%, Cu 24%, Te 16%; stretches Cu–Se"}, {"frequency_cm-1": 188, "symmetry": "B2", "area_percent_of_strongest": null, "kinetic_energy_and_motion": "Se 55%, Cu 40%; stretches Cu–Se"}, {"frequency_cm-1": 336, "symmetry": "B2", "area_percent_of_strongest": null, "kinetic_energy_and_motion": "Si 89%"}, {"frequency_cm-1": 364, "symmetry": "B1", "area_percent_of_strongest": null, "kinetic_energy_and_motion": "Si 82%, Se 18%; stretches Si–Se"}, {"frequency_cm-1": 383, "symmetry": "A1", "area_percent_of_strongest": null, "kinetic_energy_and_motion": "Si 86%; stretches Si–Se"}], "optical_modes_by_where_symmetry_allows_them": {"Raman": "3A2", "Raman and infrared": "6A1 + 6B1 + 6B2"}, "mean_electronic_permittivity": null}, "structure": {"cell": {"a": 8.385, "b": 8.45, "c": 11.228}, "sites": [["Cu", "8b", 0.25, 0.25, 0], ["Hg", "4a", 0, 0, 0.2388], ["Si", "4a", 0, 0, 0.7257], ["Te", "8c", 0, 0.2257, 0.873], ["Se", "8d", 0.2225, 0, 0.6039]], "relaxed_in": "r²SCAN+rVV10", "starting_structure": "a calculated one from the Open Quantum Materials Database"}, "ground_state": {"method": "r²SCAN+rVV10", "program": "dft", "energy_above_hull_meV_per_atom": 37, "magnetic_order": "none"}, "notes_on_the_results": {"notes": ["In r²SCAN+rVV10 the crystal has almost no gap, so any laser would be in resonance.", "In r²SCAN+rVV10 the least direct gap is only 0.28 eV, under our limit of 0.3 eV, below which the response to a field may not be converged.", "In r²SCAN+rVV10 the least direct gap is only 0.28 eV, under our limit of 0.7 eV, below which a response of third order depends strongly on the gap, and may not be converged. So the lines' areas, the permittivity and any longitudinal frequency are unsettled, and nothing that rests on them counts as a value.", "Its lines under 50 cm⁻¹ aren't counted among the strongest, in the shares or in the efficiencies. They lie close to the laser's own line, and their areas go nearly as the inverse square of an unsure frequency. As calculated, and in percent of the strongest line above 50 cm⁻¹, those areas are 2 at 23, 7 at 37 and 100 at 50 cm⁻¹.", "By the unsettled areas, the line of largest area above 50 cm⁻¹, at 147 cm⁻¹ and of symmetry A1, has an efficiency of 68720 × 10⁻⁹ per cm and steradian, and 41% of the area of all the transverse lines above 50 cm⁻¹. Together, they have 167922 × 10⁻⁹ per cm and steradian.", "In the vibration at 147 cm⁻¹, with the largest move of an atom taken as 0.1 Å, the first-order changes of length include +0.04 Å for Cu–Te (2.54 Å long), −0.11 Å for Hg–Te (2.76 Å long) and −0.04 Å for Hg–Se (2.78 Å long).", "With a least direct gap of only 0.28 eV in r²SCAN+rVV10, the Raman strengths are rough, and in our test a gap of 1.2 eV gave ZnO the wrong strongest line. They grow fast as a gap narrows, so any error in the gap shows in them, and a laser of 2.33 eV that is near the real gap, or above it, gives other strengths, by resonance.", "Polar modes are given at their transverse frequencies, with only the Raman area that is scattered within about 15 cm⁻¹ of those. Their longitudinal and oblique waves scatter at other frequencies, up to 389 cm⁻¹, and are left out of the lines, the total and the shares.", "Spin–orbit coupling, which this spectrum leaves out, closes the crystal's calculated gap, and if it closes the real one these values don't hold."]}, "run_times": {"this_property": ["r²SCAN+rVV10 finite-difference Γ-point phonons with their ground state, 2 runs (8 atoms): 2.1 min (200 k-points) and 7.3 min (800 k-points) on 16 vCPUs (AMD EPYC).", "r²SCAN DFPT permittivity and Born charges with their ground state (8 atoms, 200 k-points, further k-points of its own for the field's response): 84 s on 16 vCPUs (AMD EPYC).", "r²SCAN DFPT Raman tensors and χ⁽²⁾ with their ground state (8 atoms, 4×4×4 k-mesh, 9×9×9 k-mesh for the density and further k-points of its own for the field's response): 20 min on 16 vCPUs (AMD EPYC).", "Together these used 8.3 vCPU-hours."]}}